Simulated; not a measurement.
{"formula": "LaPtAlO6", "space_group": "P312", "property": "refractive index and optical absorption", "method": {"name": "r²SCAN by independent particles, moved to HSE06's gap, without excitons, local fields, phonons or spin–orbit coupling", "program": "dft", "known_error": "In our test on PbTe, whose gap spin–orbit coupling nearly closes, this method falsely made it a solar cell of 28% efficiency."}, "notes": ["Spin–orbit coupling, which is left out, may change the gap and this spectrum.", "The onsets share the error of HSE06's gap. In our one test on a magnet of a 4d or 5d metal HSE06's gap was about 2 eV wider than the measured one, and in 44 magnetic insulators of 3d metals it missed by 0.7 eV on average.", "The remaining notes are on the crystal's structure and ground state.", "The magnetic orders were compared without spin–orbit coupling, which is strong on Pt, and can change which is lowest.", "r²SCAN can choose the wrong magnetic order, or give one to a crystal that really has none."], "caution": "Some of these results are doubtful; see the notes after them.", "values": {"refractive_index_at_long_wavelengths": 4.26, "electronic_permittivity": 18.1, "refractive_index_at_589_nm": 1.97, "refractive_index_at_589_nm_by_polarisation": {"across c": 1.99, "along c": 1.94}, "birefringence_at_long_wavelengths": 1.616, "birefringence_at_589_nm": 0.043, "abbe_number": null, "onset_of_direct_absorption_at_1_per_μm_eV": 0.44, "onset_above_band_gap_eV": 0.0, "onset_of_direct_absorption_at_10_per_μm_eV": 0.5, "direct_absorption_at_589_nm_per_μm": 26, "efficiency_of_an_ideal_solar_cell_0.5_μm_thick_by_direct_absorption_percent": 11.4}, "structure": {"cell": {"a": 5.067, "c": 5.246}, "sites": [["La", "1a", 0, 0, 0], ["Pt", "1d", "1/3", "2/3", 0.5], ["Al", "1f", "2/3", "1/3", 0.5], ["O", "6l", 0.3714, 0.0076, 0.2996]], "relaxed_in": "r²SCAN", "starting_structure": "a calculated one from the Alexandria database"}, "ground_state": {"method": "r²SCAN", "program": "dft", "energy_above_hull_meV_per_atom": 130, "magnetic_order": "antiferromagnetic"}, "notes_on_the_results": {"notes": ["Spin–orbit coupling takes much of r²SCAN's gap, so this spectrum, which lacks it, may be far from the real one.", "Every transition is moved up by 0.24 eV, which makes the least direct gap 0.44 eV, as in HSE06. That is also its band gap.", "The transition across r²SCAN's least direct gap is weak: its Kane energy 2|p|²/m is 0.13 eV, as a mean over polarisations (0.20 across c and 0.00 along c). No transition at that point up to 3.0 eV higher has a mean Kane energy of 1 eV. But absorption is strong just above that gap, so the transition across the least direct gap doesn't describe the edge.", "Some polarisation reaches 1 per μm at 0.44 eV, and at 0.83 eV all of them do, a spread of 0.39 eV. By axis, it is first reached at 0.44 eV across c and 0.83 eV along c.", "Up to 7 eV, the mean ε₂, smoothed by 0.1 eV, has peaks of 23 at 0.7 eV, 1.8 at 4.2 eV and 5.9 at 5.3 eV.", "Light of 589 nm lies above the direct gap, so the index there is the real part of a complex one, which we haven't tested and which can change fast with the wavelength. The mean index doesn't rise from 656 nm to 486, where it is 1.98 and 1.67, so it has no Abbe number.", "Sunlight (AM1.5G) offers 66.8 mA/cm² above the band gap of 0.44 eV, of which a film 500 nm thick on a mirror, with no reflection at its front, absorbs 66.8. With only the radiative loss of a perfect absorber with that gap, a film's efficiency would be 11.4%. That is as uncertain as the absorption near the edge.", "The shift exceeds the gap that it corrects, so the strength of the absorption near the edge is uncertain. Where that absorption is strong, the index is uncertain too, even at long wavelengths. In a magnet one shift for all transitions is crude, and those within an ion's own shell, which colour many such crystals, are missing. If p, d or f levels of Pt form a band edge, spin–orbit coupling mixes them, which can brighten a weak or forbidden transition, though not one that parity forbids, and can shrink the spread between polarisations. r²SCAN misplaces the f levels of La, so the transitions from or to them are unreliable.", "HSE06 can hold up moments and open a false gap in a compound of a 4d or 5d metal that is really a metal, as many ruthenates and molybdates are.", "The remaining notes are on the crystal's structure and ground state.", "Without a U, the gap in r²SCAN of a compound with moments on an open d shell can be several times too narrow.", "By the formula's charges, its Pt has four 5d electrons, and in an octahedron spin–orbit coupling usually leaves such an ion with no moment (J = 0). So the real crystal may well have no moments on Pt, and no order of them. In our tests K₂OsBr₆ and Ba₂YIrO₆ kept their moments even with the coupling, though both are really non-magnetic (Warzanowski et al., doi:10.1103/PhysRevB.108.125120, 2023; and Hammerath et al., arXiv:1707.06027, 2017)."]}, "run_times": {"this_property": ["HSE06 single point with band energies, 5 runs (18 atoms, 32 k-points, spin-polarised): from 39 s (bands at 1 k-point) to 2.0 min (bands at 20 k-points) on 16 vCPUs (AMD EPYC), summing to 7.4 min.", "PBEsol+U single point, 4 runs (18 atoms, 12 k-points, spin-polarised): 8 to 11 s each on 4 vCPUs (AMD EPYC), summing to 38 s.", "PBEsol+U search for the lowest filling of the orbitals (18 atoms, 12 k-points, spin-polarised, light settings): 11 s on 4 vCPUs (AMD EPYC).", "r²SCAN single point with independent-particle optics (18 atoms, 500 k-points, 154 bands, k·p interpolation between the k-points, spin-polarised): 84 s on 16 vCPUs (AMD EPYC).", "r²SCAN single point with independent-particle optics (18 atoms, 500 k-points, 1 k-point for the optics, 55 empty bands, spin-polarised): 31 s on 16 vCPUs (AMD EPYC).", "Together these used 2.5 vCPU-hours."]}}